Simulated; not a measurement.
{"material": "amorphous BeHfO₃ on 4H-SiC", "family": "amorphous insulators on GaN and silicon carbide", "design": {"channel": "4H-SiC", "host": "Hf", "guest": "Be", "share": 0.5, "nitrogen": 0}, "what": "one periodic stack of amorphous BeHfO₃ and 4H-SiC(0001), with two interfaces", "formula": "Be22Hf22C120H24O78Si120", "method": "Quenched from the melt with the learned potential PET-MAD, and partly relaxed in r²SCAN with the channel's inner planes held. The barriers use this stack's line-up, HSE06 edges for the channel, and dielectric-dependent PBE0 edges for the vibrating glass. The channel is two mirrored halves, whose backs are capped with hydrogen and face each other across a gap.", "check_against_measurements": {"summary": "Barriers for holes were compared with 18 photoemission values from three groups, mostly of simple oxides on GaN. A change of insulator within one group's values was 0.63 eV off, against 1.03 eV for predicting no change, but among the metal oxides alone it was hardly better than predicting no change. Barriers for electrons failed the same check (1.6 eV off, no better than no change), and oxynitrides, the interface's own dipole and the other properties are unchecked.", "properties": {"barrier for holes": {"bar": "missed, with an error in a change of 0.63 eV, where 0.5 was allowed and predicting no change gives 1.03", "least_change_taken_as_resolved": "0.65 eV"}}, "failed": {"barrier for electrons": "an error in a change of 1.63 eV, against a bar of 0.50 and 1.60 for predicting no change"}}, "known_limit": "Against 12 measured cases on GaN and SiC, ten of this method's conduction edges were within about 0.8 eV, as often high as low. MgO's was about 3 eV too low, and that of an oxide of Al and Ti 1.5 eV too high. So a change in the barrier for electrons between insulators was no better than predicting none.", "caveats": ["By our own rule, a cell is partly crystallised if its cations' strongest Bragg peak is over half a perfect crystal's. Glassy ones have 0.15 to 0.4 of it, and some lie between.", "The hybrid's gaps of these glasses can miss those of real films by about 2 eV either way. Silica's is 9.9 eV against a measured 8.9 (Afanas'ev and Stesmans, 2000), and MgO's barriers on GaN are 2.3 eV for holes and 0.1 for electrons, against a measured 1.2 and 2.8 (Supardan and colleagues, 2019)."], "against_photoemission": "This very pair wasn't compared. In the check's Al₂Hf₂O₇ on 4H-SiC, the insulator's conduction edge over the channel's valence edge is 0.24 eV below one group's measured value, and the barrier for holes is 1.01 eV above one group's measured value. In the check's HfO₂ on 4H-SiC, the insulator's conduction edge over the channel's valence edge is 0.23 eV above one group's measured value, and the barrier for holes is 0.57 eV above one group's measured value. This design may miss by another amount.", "quench_ps": 14.1, "partly_crystallised": false, "strongest_bragg_peak_of_the_cations": 0.167, "barriers_ev": {"electrons": 1.351, "holes": 2.057}, "r2scan_gap_at_one_k_point_ev": 2.906, "largest_force_left_ev_angstrom": 0.155, "structure_from_learned_potential": {"lattice_angstrom": [[9.228, 5.328, 0.0], [-9.228, 5.328, 0.0], [0.0, 0.0, 44.108]], "sites_fractional": [["Si", 0.002, 0.5022, 0.6208], ["Si", 0.161, 0.8309, 0.6217], ["Si", 0.9961, 0.0041, 0.6206], ["Si", 0.1694, 0.3337, 0.6216], ["Si", 0.3329, 0.6706, 0.6216], ["Si", 0.3326, 0.1673, 0.6225], ["Si", 0.4991, 0.505, 0.6229], ["Si", 0.6663, 0.836, 0.6189], ["Si", 0.4977, 0.9997, 0.6204], ["Si", 0.6689, 0.3326, 0.621], ["Si", 0.8339, 0.6689, 0.6223], ["Si", 0.8319, 0.1661, 0.6204], ["C", 0.1666, 0.6684, 0.6065], ["C", 0.3296, 0.9997, 0.6077], ["C", 0.1671, 0.1672, 0.6072], ["C", 0.3326, 0.5021, 0.6077], ["C", 0.4987, 0.8337, 0.6063], ["C", 0.5002, 0.336, 0.6088], ["C", 0.6658, 0.6669, 0.6076], ["C", 0.832, 0.0016, 0.6055], ["C", 0.6658, 0.1657, 0.6062], ["C", 0.834, 0.5014, 0.6073], ["C", 0.9986, 0.8372, 0.6073], ["C", 0.0011, 0.3335, 0.6076], ["Si", 0.1667, 0.667, 0.5641], ["Si", 0.3322, 0.9999, 0.5646], ["Si", 0.1669, 0.1665, 0.5643], ["Si", 0.3331, 0.5003, 0.5646], ["Si", 0.4994, 0.8333, 0.5639], ["Si", 0.4999, 0.334, 0.565], ["Si", 0.6663, 0.666, 0.5645], ["Si", 0.8332, 0.0003, 0.5634], ["Si", 0.6666, 0.1664, 0.5639], ["Si", 0.8335, 0.5004, 0.5645], ["Si", 0.9999, 0.8341, 0.5645], ["Si", 0.0004, 0.3334, 0.5644], ["C", 0.1667, 0.5, 0.5501], ["C", 0.3333, 0.8333, 0.5501], ["C", 0.1667, 1.0, 0.5501], ["C", 0.3333, 0.3333, 0.5501], ["C", 0.5, 0.6667, 0.5501], ["C", 0.5, 0.1667, 0.5501], ["C", 0.6667, 0.5, 0.5501], ["C", 0.8333, 0.8333, 0.5501], ["C", 0.6667, 1.0, 0.5501], ["C", 0.8333, 0.3333, 0.5501], ["C", 0.0, 0.6667, 0.5501], ["C", 0.0, 0.1667, 0.5501], ["Si", 0.1667, 0.5, 0.5071], ["Si", 0.3333, 0.8333, 0.5071], ["Si", 0.1667, 1.0, 0.5071], ["Si", 0.3333, 0.3333, 0.5071], ["Si", 0.5, 0.6667, 0.5071], ["Si", 0.5, 0.1667, 0.5071], ["Si", 0.6667, 0.5, 0.5071], ["Si", 0.8333, 0.8333, 0.5071], ["Si", 0.6667, 1.0, 0.5071], ["Si", 0.8333, 0.3333, 0.5071], ["Si", 0.0, 0.6667, 0.5071], ["Si", 0.0, 0.1667, 0.5071], ["C", 0.1667, 0.6667, 0.4928], ["C", 0.3333, 0.0, 0.4928], ["C", 0.1667, 0.1667, 0.4928], ["C", 0.3333, 0.5, 0.4928], ["C", 0.5, 0.8333, 0.4928], ["C", 0.5, 0.3333, 0.4928], ["C", 0.6667, 0.6667, 0.4928], ["C", 0.8333, 0.0, 0.4928], ["C", 0.6667, 0.1667, 0.4928], ["C", 0.8333, 0.5, 0.4928], ["C", 0.0, 0.8333, 0.4928], ["C", 0.0, 0.3333, 0.4928], ["Si", 0.1667, 0.6667, 0.45], ["Si", 0.3333, 0.0, 0.45], ["Si", 0.1667, 0.1667, 0.45], ["Si", 0.3333, 0.5, 0.45], ["Si", 0.5, 0.8333, 0.45], ["Si", 0.5, 0.3333, 0.45], ["Si", 0.6667, 0.6667, 0.45], ["Si", 0.8333, 0.0, 0.45], ["Si", 0.6667, 0.1667, 0.45], ["Si", 0.8333, 0.5, 0.45], ["Si", 0.0, 0.8333, 0.45], ["Si", 0.0, 0.3333, 0.45], ["C", 1.0, 0.5, 0.4359], ["C", 0.1667, 0.8333, 0.4359], ["C", 0.0, 0.0, 0.4359], ["C", 0.1667, 0.3333, 0.4359], ["C", 0.3333, 0.6667, 0.4359], ["C", 0.3333, 0.1667, 0.4359], ["C", 0.5, 0.5, 0.4359], ["C", 0.6667, 0.8333, 0.4359], ["C", 0.5, 1.0, 0.4359], ["C", 0.6667, 0.3333, 0.4359], ["C", 0.8333, 0.6667, 0.4359], ["C", 0.8333, 0.1667, 0.4359], ["Si", 1.0, 0.5, 0.393], ["Si", 0.1667, 0.8333, 0.393], ["Si", 0.0, 0.0, 0.393], ["Si", 0.1667, 0.3333, 0.393], ["Si", 0.3333, 0.6667, 0.393], ["Si", 0.3333, 0.1667, 0.393], ["Si", 0.5, 0.5, 0.393], ["Si", 0.6667, 0.8333, 0.393], ["Si", 0.5, 1.0, 0.393], ["Si", 0.6667, 0.3333, 0.393], ["Si", 0.8333, 0.6667, 0.393], ["Si", 0.8333, 0.1667, 0.393], ["C", 0.1667, 0.6667, 0.3787], ["C", 0.3333, 0.0, 0.3787], ["C", 0.1667, 0.1667, 0.3787], ["C", 0.3333, 0.5, 0.3787], ["C", 0.5, 0.8333, 0.3787], ["C", 0.5, 0.3333, 0.3787], ["C", 0.6667, 0.6667, 0.3787], ["C", 0.8333, 0.0, 0.3787], ["C", 0.6667, 0.1667, 0.3787], ["C", 0.8333, 0.5, 0.3787], ["C", 0.0, 0.8333, 0.3787], ["C", 0.0, 0.3333, 0.3787], ["H", 0.1667, 0.6667, 0.3544], ["H", 0.3333, 0.0, 0.3544], ["H", 0.1667, 0.1667, 0.3544], ["H", 0.3333, 0.5, 0.3544], ["H", 0.5, 0.8333, 0.3544], ["H", 0.5, 0.3333, 0.3544], ["H", 0.6667, 0.6667, 0.3544], ["H", 0.8333, 0.0, 0.3544], ["H", 0.6667, 0.1667, 0.3544], ["H", 0.8333, 0.5, 0.3544], ["H", 0.0, 0.8333, 0.3544], ["H", 0.0, 0.3333, 0.3544], ["Si", 0.9973, 0.501, 0.9984], ["Si", 0.1689, 0.837, 0.9989], ["Si", 0.9989, 0.0024, 0.9987], ["Si", 0.1706, 0.3435, 0.001], ["Si", 0.3343, 0.6718, 0.0022], ["Si", 0.3333, 0.1669, 0.9988], ["Si", 0.4961, 0.5038, 0.0021], ["Si", 0.6656, 0.8364, 0.9999], ["Si", 0.5004, 0.0015, 0.0003], ["Si", 0.67, 0.3349, 0.0013], ["Si", 0.8323, 0.6709, 0.0002], ["Si", 0.8381, 0.171, 0.9997], ["C", 0.1645, 0.6683, 0.0135], ["C", 0.3346, 0.003, 0.0144], ["C", 0.1668, 0.1703, 0.0128], ["C", 0.3339, 0.5051, 0.0163], ["C", 0.5017, 0.8371, 0.0152], ["C", 0.5001, 0.3355, 0.0134], ["C", 0.6655, 0.6697, 0.0145], ["C", 0.8334, 0.0019, 0.0138], ["C", 0.6689, 0.1681, 0.014], ["C", 0.8334, 0.5044, 0.0144], ["C", 0.0004, 0.8366, 0.0132], ["C", 0.0013, 0.3373, 0.0145], ["Si", 0.1657, 0.6668, 0.0567], ["Si", 0.3335, 0.0004, 0.0569], ["Si", 0.1663, 0.1667, 0.0565], ["Si", 0.3332, 0.5007, 0.0582], ["Si", 0.5005, 0.8342, 0.0575], ["Si", 0.4998, 0.3332, 0.0569], ["Si", 0.6666, 0.6674, 0.0573], ["Si", 0.8335, 0.0004, 0.0568], ["Si", 0.6671, 0.1667, 0.057], ["Si", 0.8338, 0.5011, 0.0571], ["Si", 0.0002, 0.834, 0.0566], ["Si", 0.0001, 0.3341, 0.057], ["C", 0.1667, 0.5, 0.0712], ["C", 0.3333, 0.8333, 0.0712], ["C", 0.1667, 1.0, 0.0712], ["C", 0.3333, 0.3333, 0.0712], ["C", 0.5, 0.6667, 0.0712], ["C", 0.5, 0.1667, 0.0712], ["C", 0.6667, 0.5, 0.0712], ["C", 0.8333, 0.8333, 0.0712], ["C", 0.6667, 1.0, 0.0712], ["C", 0.8333, 0.3333, 0.0712], ["C", 0.0, 0.6667, 0.0712], ["C", 0.0, 0.1667, 0.0712], ["Si", 0.1667, 0.5, 0.1142], ["Si", 0.3333, 0.8333, 0.1142], ["Si", 0.1667, 1.0, 0.1142], ["Si", 0.3333, 0.3333, 0.1142], ["Si", 0.5, 0.6667, 0.1142], ["Si", 0.5, 0.1667, 0.1142], ["Si", 0.6667, 0.5, 0.1142], ["Si", 0.8333, 0.8333, 0.1142], ["Si", 0.6667, 1.0, 0.1142], ["Si", 0.8333, 0.3333, 0.1142], ["Si", 0.0, 0.6667, 0.1142], ["Si", 0.0, 0.1667, 0.1142], ["C", 0.1667, 0.6667, 0.1285], ["C", 0.3333, 0.0, 0.1285], ["C", 0.1667, 0.1667, 0.1285], ["C", 0.3333, 0.5, 0.1285], ["C", 0.5, 0.8333, 0.1285], ["C", 0.5, 0.3333, 0.1285], ["C", 0.6667, 0.6667, 0.1285], ["C", 0.8333, 0.0, 0.1285], ["C", 0.6667, 0.1667, 0.1285], ["C", 0.8333, 0.5, 0.1285], ["C", 0.0, 0.8333, 0.1285], ["C", 0.0, 0.3333, 0.1285], ["Si", 0.1667, 0.6667, 0.1713], ["Si", 0.3333, 0.0, 0.1713], ["Si", 0.1667, 0.1667, 0.1713], ["Si", 0.3333, 0.5, 0.1713], ["Si", 0.5, 0.8333, 0.1713], ["Si", 0.5, 0.3333, 0.1713], ["Si", 0.6667, 0.6667, 0.1713], ["Si", 0.8333, 0.0, 0.1713], ["Si", 0.6667, 0.1667, 0.1713], ["Si", 0.8333, 0.5, 0.1713], ["Si", 0.0, 0.8333, 0.1713], ["Si", 0.0, 0.3333, 0.1713], ["C", 1.0, 0.5, 0.1854], ["C", 0.1667, 0.8333, 0.1854], ["C", 0.0, 0.0, 0.1854], ["C", 0.1667, 0.3333, 0.1854], ["C", 0.3333, 0.6667, 0.1854], ["C", 0.3333, 0.1667, 0.1854], ["C", 0.5, 0.5, 0.1854], ["C", 0.6667, 0.8333, 0.1854], ["C", 0.5, 1.0, 0.1854], ["C", 0.6667, 0.3333, 0.1854], ["C", 0.8333, 0.6667, 0.1854], ["C", 0.8333, 0.1667, 0.1854], ["Si", 1.0, 0.5, 0.2283], ["Si", 0.1667, 0.8333, 0.2283], ["Si", 0.0, 0.0, 0.2283], ["Si", 0.1667, 0.3333, 0.2283], ["Si", 0.3333, 0.6667, 0.2283], ["Si", 0.3333, 0.1667, 0.2283], ["Si", 0.5, 0.5, 0.2283], ["Si", 0.6667, 0.8333, 0.2283], ["Si", 0.5, 1.0, 0.2283], ["Si", 0.6667, 0.3333, 0.2283], ["Si", 0.8333, 0.6667, 0.2283], ["Si", 0.8333, 0.1667, 0.2283], ["C", 0.1667, 0.6667, 0.2426], ["C", 0.3333, 0.0, 0.2426], ["C", 0.1667, 0.1667, 0.2426], ["C", 0.3333, 0.5, 0.2426], ["C", 0.5, 0.8333, 0.2426], ["C", 0.5, 0.3333, 0.2426], ["C", 0.6667, 0.6667, 0.2426], ["C", 0.8333, 0.0, 0.2426], ["C", 0.6667, 0.1667, 0.2426], ["C", 0.8333, 0.5, 0.2426], ["C", 0.0, 0.8333, 0.2426], ["C", 0.0, 0.3333, 0.2426], ["H", 0.1667, 0.6667, 0.2669], ["H", 0.3333, 0.0, 0.2669], ["H", 0.1667, 0.1667, 0.2669], ["H", 0.3333, 0.5, 0.2669], ["H", 0.5, 0.8333, 0.2669], ["H", 0.5, 0.3333, 0.2669], ["H", 0.6667, 0.6667, 0.2669], ["H", 0.8333, 0.0, 0.2669], ["H", 0.6667, 0.1667, 0.2669], ["H", 0.8333, 0.5, 0.2669], ["H", 0.0, 0.8333, 0.2669], ["H", 0.0, 0.3333, 0.2669], ["Be", 0.9442, 0.1454, 0.7847], ["Hf", 0.4397, 0.5219, 0.8152], ["O", 0.421, 0.3964, 0.7423], ["O", 0.1454, 0.1895, 0.709], ["Be", 0.4241, 0.2846, 0.7662], ["Hf", 0.1254, 0.976, 0.7378], ["O", 0.4496, 0.338, 0.803], ["O", 0.0222, 0.3615, 0.7104], ["O", 0.4479, 0.6848, 0.8441], ["Be", 0.8347, 0.8565, 0.7191], ["O", 0.6497, 0.8533, 0.903], ["Hf", 0.8239, 0.8493, 0.9294], ["O", 0.4174, 0.8551, 0.7806], ["O", 0.3872, 0.6076, 0.9168], ["O", 0.9067, 0.0393, 0.9083], ["O", 0.165, 0.5623, 0.7555], ["O", 0.6869, 0.8924, 0.8], ["O", 0.3481, 0.6701, 0.9652], ["Hf", 0.5391, 0.7394, 0.6921], ["O", 0.6637, 0.8369, 0.9621], ["Be", 0.5538, 0.0729, 0.8901], ["O", 0.2149, 0.3603, 0.8147], ["O", 0.5096, 0.3197, 0.9151], ["O", 0.6764, 0.6896, 0.7146], ["O", 0.6006, 0.3138, 0.7587], ["O", 0.7697, 0.9643, 0.7067], ["O", 0.2257, 0.854, 0.8401], ["O", 0.4885, 0.0003, 0.657], ["O", 0.9798, 0.0237, 0.658], ["Be", 0.7739, 0.0347, 0.8901], ["O", 0.7644, 0.6063, 0.7664], ["O", 0.1939, 0.3744, 0.9642], ["O", 0.0151, 0.5066, 0.658], ["O", 0.4904, 0.4649, 0.8621], ["O", 0.6385, 0.2268, 0.8063], ["Be", 0.9144, 0.1162, 0.8312], ["O", 0.6796, 0.3392, 0.9638], ["O", 0.2713, 0.0318, 0.9126], ["O", 0.2399, 0.2597, 0.9126], ["O", 0.0438, 0.6735, 0.8766], ["Hf", 0.1541, 0.9162, 0.8783], ["O", 0.9141, 0.4881, 0.7964], ["Hf", 0.069, 0.4268, 0.7912], ["Be", 0.3371, 0.5251, 0.9496], ["O", 0.141, 0.8279, 0.7597], ["O", 0.32, 0.995, 0.7177], ["Hf", 0.6995, 0.4461, 0.7997], ["O", 0.52, 0.3322, 0.6996], ["O", 0.0404, 0.2534, 0.7611], ["Hf", 0.8455, 0.338, 0.6864], ["O", 0.6648, 0.0708, 0.7595], ["Hf", 0.3564, 0.3689, 0.6927], ["Be", 0.5907, 0.9325, 0.7787], ["Be", 0.5818, 0.1367, 0.8343], ["O", 0.8352, 0.1581, 0.658], ["O", 0.9552, 0.7842, 0.8189], ["Be", 0.2611, 0.9948, 0.9466], ["O", 0.6736, 0.63, 0.9085], ["O", 0.4874, 0.5202, 0.6603], ["O", 0.9883, 0.0029, 0.9611], ["O", 0.8115, 0.672, 0.9626], ["Hf", 0.6738, 0.4982, 0.7275], ["O", 0.4823, 0.5042, 0.9641], ["O", 0.3274, 0.1509, 0.9617], ["Be", 0.6754, 0.9544, 0.8315], ["O", 0.9616, 0.8078, 0.9052], ["O", 0.5485, 0.185, 0.8651], ["Hf", 0.4797, 0.1273, 0.6883], ["Hf", 0.2118, 0.1714, 0.8124], ["O", 0.657, 0.6153, 0.8145], ["O", 0.7987, 0.0251, 0.8542], ["O", 0.7827, 0.4897, 0.8449], ["O", 0.1844, 0.0788, 0.8521], ["O", 0.4965, 0.8632, 0.7191], ["Hf", 0.818, 0.7984, 0.7917], ["Be", 0.9277, 0.645, 0.8999], ["O", 0.6801, 0.3157, 0.6575], ["Hf", 0.5193, 0.6463, 0.8842], ["Be", 0.0617, 0.2584, 0.7271], ["Be", 0.6621, 0.023, 0.7238], ["O", 0.4986, 0.9882, 0.9634], ["O", 0.6701, 0.1611, 0.7061], ["Be", 0.1721, 0.6685, 0.671], ["O", 0.1798, 0.3152, 0.6591], ["O", 0.1367, 0.8002, 0.6588], ["Be", 0.81, 0.0028, 0.6718], ["O", 0.1802, 0.8515, 0.9625], ["O", 0.8471, 0.6819, 0.6585], ["Hf", 0.6406, 0.4848, 0.9419], ["O", 0.1705, 0.5974, 0.8204], ["O", 0.9883, 0.0552, 0.8071], ["O", 0.2616, 0.1353, 0.7699], ["O", 0.9102, 0.9126, 0.7533], ["Hf", 0.6215, 0.3913, 0.8754], ["O", 0.9137, 0.2314, 0.8103], ["O", 0.855, 0.1828, 0.9627], ["Hf", 0.3582, 0.7962, 0.8235], ["Be", 0.3408, 0.2044, 0.9215], ["Hf", 0.4864, 0.8394, 0.9342], ["Be", 0.0921, 0.1621, 0.6748], ["Hf", 0.0059, 0.6408, 0.8323], ["O", 0.1711, 0.6654, 0.7058], ["Be", 0.1114, 0.5204, 0.7226], ["O", 0.5456, 0.9775, 0.8354], ["O", 0.6747, 0.8549, 0.6561], ["O", 0.4272, 0.6013, 0.7769], ["Hf", 0.2886, 0.7945, 0.7405], ["Hf", 0.8438, 0.3233, 0.9318], ["O", 0.982, 0.8601, 0.7042], ["Be", 0.9873, 0.7814, 0.6755], ["O", 0.7999, 0.4802, 0.909], ["O", 0.3347, 0.1717, 0.6602], ["O", 0.4358, 0.9173, 0.8994], ["O", 0.833, 0.4821, 0.7119], ["Be", 0.3999, 0.5279, 0.7466], ["O", 0.9759, 0.4846, 0.9622], ["O", 0.3728, 0.5541, 0.712], ["O", 0.3288, 0.6825, 0.6586], ["Be", 0.6359, 0.1912, 0.7719], ["O", 0.0093, 0.3393, 0.9115], ["O", 0.7097, 0.1378, 0.904], ["Hf", 0.0651, 0.211, 0.9316]]}, "structure_after_r2scan": {"lattice_angstrom": [[9.228, 5.328, 0.0], [-9.228, 5.328, 0.0], [0.0, 0.0, 44.108]], "sites_fractional": [["Si", 0.0002, 0.4985, 0.6208], ["Si", 0.1611, 0.8276, 0.6217], ["Si", 0.9957, 0.0009, 0.6202], ["Si", 0.1674, 0.331, 0.6205], ["Si", 0.3312, 0.6666, 0.6216], ["Si", 0.3335, 0.1664, 0.622], ["Si", 0.5001, 0.5044, 0.6218], ["Si", 0.6651, 0.8333, 0.6193], ["Si", 0.4966, 0.9977, 0.6208], ["Si", 0.6672, 0.3302, 0.6219], ["Si", 0.8345, 0.6679, 0.6226], ["Si", 0.831, 0.1627, 0.6205], ["C", 0.1653, 0.6651, 0.6065], ["C", 0.3291, 0.9977, 0.6078], ["C", 0.1666, 0.1647, 0.6069], ["C", 0.3323, 0.4998, 0.6074], ["C", 0.4978, 0.8317, 0.6068], ["C", 0.5007, 0.3351, 0.6086], ["C", 0.6667, 0.6663, 0.6074], ["C", 0.8309, 0.9986, 0.6056], ["C", 0.6653, 0.1643, 0.6067], ["C", 0.8325, 0.4991, 0.6078], ["C", 0.9991, 0.835, 0.6073], ["C", 0.9995, 0.3308, 0.6074], ["Si", 0.1665, 0.6664, 0.5641], ["Si", 0.3319, 0.9994, 0.5646], ["Si", 0.1669, 0.1658, 0.5641], ["Si", 0.333, 0.5, 0.5644], ["Si", 0.4992, 0.833, 0.5641], ["Si", 0.5003, 0.3339, 0.5649], ["Si", 0.6667, 0.6661, 0.5644], ["Si", 0.8328, 0.9997, 0.5635], ["Si", 0.6665, 0.1662, 0.5642], ["Si", 0.833, 0.4998, 0.5647], ["Si", 0.0001, 0.8338, 0.5644], ["Si", 0.9999, 0.3329, 0.5643], ["C", 0.1667, 0.5, 0.5501], ["C", 0.3333, 0.8333, 0.5501], ["C", 0.1667, 1.0, 0.5501], ["C", 0.3333, 0.3333, 0.5501], ["C", 0.5, 0.6667, 0.5501], ["C", 0.5, 0.1667, 0.5501], ["C", 0.6667, 0.5, 0.5501], ["C", 0.8333, 0.8333, 0.5501], ["C", 0.6667, 1.0, 0.5501], ["C", 0.8333, 0.3333, 0.5501], ["C", 0.0, 0.6667, 0.5501], ["C", 0.0, 0.1667, 0.5501], ["Si", 0.1667, 0.5, 0.5071], ["Si", 0.3333, 0.8333, 0.5071], ["Si", 0.1667, 1.0, 0.5071], ["Si", 0.3333, 0.3333, 0.5071], ["Si", 0.5, 0.6667, 0.5071], ["Si", 0.5, 0.1667, 0.5071], ["Si", 0.6667, 0.5, 0.5071], ["Si", 0.8333, 0.8333, 0.5071], ["Si", 0.6667, 1.0, 0.5071], ["Si", 0.8333, 0.3333, 0.5071], ["Si", 0.0, 0.6667, 0.5071], ["Si", 0.0, 0.1667, 0.5071], ["C", 0.1667, 0.6667, 0.4928], ["C", 0.3333, 0.0, 0.4928], ["C", 0.1667, 0.1667, 0.4928], ["C", 0.3333, 0.5, 0.4928], ["C", 0.5, 0.8333, 0.4928], ["C", 0.5, 0.3333, 0.4928], ["C", 0.6667, 0.6667, 0.4928], ["C", 0.8333, 0.0, 0.4928], ["C", 0.6667, 0.1667, 0.4928], ["C", 0.8333, 0.5, 0.4928], ["C", 0.0, 0.8333, 0.4928], ["C", 0.0, 0.3333, 0.4928], ["Si", 0.1667, 0.6667, 0.45], ["Si", 0.3333, 0.0, 0.45], ["Si", 0.1667, 0.1667, 0.45], ["Si", 0.3333, 0.5, 0.45], ["Si", 0.5, 0.8333, 0.45], ["Si", 0.5, 0.3333, 0.45], ["Si", 0.6667, 0.6667, 0.45], ["Si", 0.8333, 0.0, 0.45], ["Si", 0.6667, 0.1667, 0.45], ["Si", 0.8333, 0.5, 0.45], ["Si", 0.0, 0.8333, 0.45], ["Si", 0.0, 0.3333, 0.45], ["C", 1.0, 0.5, 0.4359], ["C", 0.1667, 0.8333, 0.4359], ["C", 0.0, 0.0, 0.4359], ["C", 0.1667, 0.3333, 0.4359], ["C", 0.3333, 0.6667, 0.4359], ["C", 0.3333, 0.1667, 0.4359], ["C", 0.5, 0.5, 0.4359], ["C", 0.6667, 0.8333, 0.4359], ["C", 0.5, 1.0, 0.4359], ["C", 0.6667, 0.3333, 0.4359], ["C", 0.8333, 0.6667, 0.4359], ["C", 0.8333, 0.1667, 0.4359], ["Si", 1.0, 0.5, 0.393], ["Si", 0.1667, 0.8333, 0.393], ["Si", 0.0, 0.0, 0.393], ["Si", 0.1667, 0.3333, 0.393], ["Si", 0.3333, 0.6667, 0.393], ["Si", 0.3333, 0.1667, 0.393], ["Si", 0.5, 0.5, 0.393], ["Si", 0.6667, 0.8333, 0.393], ["Si", 0.5, 1.0, 0.393], ["Si", 0.6667, 0.3333, 0.393], ["Si", 0.8333, 0.6667, 0.393], ["Si", 0.8333, 0.1667, 0.393], ["C", 0.1667, 0.6667, 0.3787], ["C", 0.3333, 0.0, 0.3787], ["C", 0.1667, 0.1667, 0.3787], ["C", 0.3333, 0.5, 0.3787], ["C", 0.5, 0.8333, 0.3787], ["C", 0.5, 0.3333, 0.3787], ["C", 0.6667, 0.6667, 0.3787], ["C", 0.8333, 0.0, 0.3787], ["C", 0.6667, 0.1667, 0.3787], ["C", 0.8333, 0.5, 0.3787], ["C", 0.0, 0.8333, 0.3787], ["C", 0.0, 0.3333, 0.3787], ["H", 0.1667, 0.6667, 0.3544], ["H", 0.3333, 0.0, 0.3544], ["H", 0.1667, 0.1667, 0.3544], ["H", 0.3333, 0.5, 0.3544], ["H", 0.5, 0.8333, 0.3544], ["H", 0.5, 0.3333, 0.3544], ["H", 0.6667, 0.6667, 0.3544], ["H", 0.8333, 0.0, 0.3544], ["H", 0.6667, 0.1667, 0.3544], ["H", 0.8333, 0.5, 0.3544], ["H", 0.0, 0.8333, 0.3544], ["H", 0.0, 0.3333, 0.3544], ["Si", 0.9971, 0.4973, 0.9983], ["Si", 0.1692, 0.8349, 0.9992], ["Si", 0.9999, 0.9997, 0.9989], ["Si", 0.1706, 0.3402, 0.0007], ["Si", 0.3351, 0.6694, 0.0017], ["Si", 0.3337, 0.1658, 0.9997], ["Si", 0.497, 0.5009, 0.0019], ["Si", 0.6664, 0.8338, 0.9993], ["Si", 0.4998, 0.9977, 0.9998], ["Si", 0.6697, 0.3314, 0.0015], ["Si", 0.8324, 0.6672, 0.0004], ["Si", 0.8382, 0.1673, 0.0001], ["C", 0.165, 0.6657, 0.0131], ["C", 0.3353, 0.001, 0.0146], ["C", 0.1668, 0.1683, 0.0131], ["C", 0.3342, 0.5027, 0.0158], ["C", 0.502, 0.8343, 0.0148], ["C", 0.5011, 0.3338, 0.0138], ["C", 0.6659, 0.6676, 0.0143], ["C", 0.8338, 0.9988, 0.0137], ["C", 0.6684, 0.1646, 0.0139], ["C", 0.8339, 0.5014, 0.0144], ["C", 0.0005, 0.8338, 0.0134], ["C", 0.0018, 0.3347, 0.0144], ["Si", 0.1658, 0.6662, 0.0565], ["Si", 0.3338, 0.0, 0.0569], ["Si", 0.1661, 0.1665, 0.0566], ["Si", 0.3333, 0.5004, 0.0579], ["Si", 0.5007, 0.8337, 0.0573], ["Si", 0.5001, 0.3331, 0.057], ["Si", 0.6664, 0.6671, 0.0571], ["Si", 0.8333, 0.9996, 0.0567], ["Si", 0.6668, 0.1659, 0.0569], ["Si", 0.8339, 0.5006, 0.057], ["Si", 0.0001, 0.8334, 0.0566], ["Si", 0.0004, 0.3337, 0.0569], ["C", 0.1667, 0.5, 0.0712], ["C", 0.3333, 0.8333, 0.0712], ["C", 0.1667, 1.0, 0.0712], ["C", 0.3333, 0.3333, 0.0712], ["C", 0.5, 0.6667, 0.0712], ["C", 0.5, 0.1667, 0.0712], ["C", 0.6667, 0.5, 0.0712], ["C", 0.8333, 0.8333, 0.0712], ["C", 0.6667, 1.0, 0.0712], ["C", 0.8333, 0.3333, 0.0712], ["C", 0.0, 0.6667, 0.0712], ["C", 0.0, 0.1667, 0.0712], ["Si", 0.1667, 0.5, 0.1142], ["Si", 0.3333, 0.8333, 0.1142], ["Si", 0.1667, 1.0, 0.1142], ["Si", 0.3333, 0.3333, 0.1142], ["Si", 0.5, 0.6667, 0.1142], ["Si", 0.5, 0.1667, 0.1142], ["Si", 0.6667, 0.5, 0.1142], ["Si", 0.8333, 0.8333, 0.1142], ["Si", 0.6667, 1.0, 0.1142], ["Si", 0.8333, 0.3333, 0.1142], ["Si", 0.0, 0.6667, 0.1142], ["Si", 0.0, 0.1667, 0.1142], ["C", 0.1667, 0.6667, 0.1285], ["C", 0.3333, 0.0, 0.1285], ["C", 0.1667, 0.1667, 0.1285], ["C", 0.3333, 0.5, 0.1285], ["C", 0.5, 0.8333, 0.1285], ["C", 0.5, 0.3333, 0.1285], ["C", 0.6667, 0.6667, 0.1285], ["C", 0.8333, 0.0, 0.1285], ["C", 0.6667, 0.1667, 0.1285], ["C", 0.8333, 0.5, 0.1285], ["C", 0.0, 0.8333, 0.1285], ["C", 0.0, 0.3333, 0.1285], ["Si", 0.1667, 0.6667, 0.1713], ["Si", 0.3333, 0.0, 0.1713], ["Si", 0.1667, 0.1667, 0.1713], ["Si", 0.3333, 0.5, 0.1713], ["Si", 0.5, 0.8333, 0.1713], ["Si", 0.5, 0.3333, 0.1713], ["Si", 0.6667, 0.6667, 0.1713], ["Si", 0.8333, 0.0, 0.1713], ["Si", 0.6667, 0.1667, 0.1713], ["Si", 0.8333, 0.5, 0.1713], ["Si", 0.0, 0.8333, 0.1713], ["Si", 0.0, 0.3333, 0.1713], ["C", 1.0, 0.5, 0.1854], ["C", 0.1667, 0.8333, 0.1854], ["C", 0.0, 0.0, 0.1854], ["C", 0.1667, 0.3333, 0.1854], ["C", 0.3333, 0.6667, 0.1854], ["C", 0.3333, 0.1667, 0.1854], ["C", 0.5, 0.5, 0.1854], ["C", 0.6667, 0.8333, 0.1854], ["C", 0.5, 1.0, 0.1854], ["C", 0.6667, 0.3333, 0.1854], ["C", 0.8333, 0.6667, 0.1854], ["C", 0.8333, 0.1667, 0.1854], ["Si", 1.0, 0.5, 0.2283], ["Si", 0.1667, 0.8333, 0.2283], ["Si", 0.0, 0.0, 0.2283], ["Si", 0.1667, 0.3333, 0.2283], ["Si", 0.3333, 0.6667, 0.2283], ["Si", 0.3333, 0.1667, 0.2283], ["Si", 0.5, 0.5, 0.2283], ["Si", 0.6667, 0.8333, 0.2283], ["Si", 0.5, 1.0, 0.2283], ["Si", 0.6667, 0.3333, 0.2283], ["Si", 0.8333, 0.6667, 0.2283], ["Si", 0.8333, 0.1667, 0.2283], ["C", 0.1667, 0.6667, 0.2426], ["C", 0.3333, 0.0, 0.2426], ["C", 0.1667, 0.1667, 0.2426], ["C", 0.3333, 0.5, 0.2426], ["C", 0.5, 0.8333, 0.2426], ["C", 0.5, 0.3333, 0.2426], ["C", 0.6667, 0.6667, 0.2426], ["C", 0.8333, 0.0, 0.2426], ["C", 0.6667, 0.1667, 0.2426], ["C", 0.8333, 0.5, 0.2426], ["C", 0.0, 0.8333, 0.2426], ["C", 0.0, 0.3333, 0.2426], ["H", 0.1667, 0.6667, 0.2669], ["H", 0.3333, 0.0, 0.2669], ["H", 0.1667, 0.1667, 0.2669], ["H", 0.3333, 0.5, 0.2669], ["H", 0.5, 0.8333, 0.2669], ["H", 0.5, 0.3333, 0.2669], ["H", 0.6667, 0.6667, 0.2669], ["H", 0.8333, 0.0, 0.2669], ["H", 0.6667, 0.1667, 0.2669], ["H", 0.8333, 0.5, 0.2669], ["H", 0.0, 0.8333, 0.2669], ["H", 0.0, 0.3333, 0.2669], ["Be", 0.9887, 0.1354, 0.7853], ["Hf", 0.4586, 0.4822, 0.8153], ["O", 0.4823, 0.4315, 0.7631], ["O", 0.1524, 0.1893, 0.7073], ["Be", 0.4545, 0.2728, 0.7734], ["Hf", 0.1438, 0.9773, 0.7387], ["O", 0.4712, 0.2924, 0.8114], ["O", 0.0165, 0.3498, 0.7125], ["O", 0.4756, 0.6644, 0.8423], ["Be", 0.8534, 0.855, 0.7205], ["O", 0.6454, 0.841, 0.9008], ["Hf", 0.8377, 0.8384, 0.929], ["O", 0.4323, 0.8363, 0.7772], ["O", 0.3896, 0.599, 0.9166], ["O", 0.9081, 0.0263, 0.9079], ["O", 0.1621, 0.5576, 0.756], ["O", 0.6976, 0.8685, 0.7988], ["O", 0.3519, 0.6666, 0.9646], ["Hf", 0.5578, 0.7276, 0.694], ["O", 0.6651, 0.8329, 0.9612], ["Be", 0.5496, 0.0531, 0.8897], ["O", 0.237, 0.3208, 0.8191], ["O", 0.5136, 0.3119, 0.914], ["O", 0.6952, 0.6874, 0.7179], ["O", 0.6207, 0.2985, 0.7612], ["O", 0.778, 0.9552, 0.7068], ["O", 0.2433, 0.8096, 0.8392], ["O", 0.4857, 0.9996, 0.6573], ["O", 0.9802, 0.0196, 0.6577], ["Be", 0.7723, 0.0147, 0.8896], ["O", 0.8051, 0.5985, 0.7668], ["O", 0.1936, 0.3676, 0.9635], ["O", 0.0099, 0.4977, 0.6581], ["O", 0.5082, 0.4534, 0.8621], ["O", 0.671, 0.2079, 0.8071], ["Be", 0.929, 0.0976, 0.8308], ["O", 0.6784, 0.3321, 0.964], ["O", 0.2808, 0.0329, 0.9148], ["O", 0.2426, 0.2568, 0.9111], ["O", 0.0613, 0.6533, 0.881], ["Hf", 0.2077, 0.8859, 0.8822], ["O", 0.9445, 0.4725, 0.7986], ["Hf", 0.11, 0.4167, 0.7926], ["Be", 0.3384, 0.5191, 0.9495], ["O", 0.1541, 0.8262, 0.7601], ["O", 0.326, 0.9847, 0.7166], ["Hf", 0.7392, 0.4316, 0.8006], ["O", 0.4985, 0.3214, 0.707], ["O", 0.0816, 0.2459, 0.7611], ["Hf", 0.8456, 0.3306, 0.6866], ["O", 0.6776, 0.054, 0.7583], ["Hf", 0.3549, 0.3628, 0.6886], ["Be", 0.6065, 0.9165, 0.7777], ["Be", 0.5913, 0.109, 0.8333], ["O", 0.8342, 0.1518, 0.6581], ["O", 0.9705, 0.7519, 0.8196], ["Be", 0.266, 0.9983, 0.9485], ["O", 0.6821, 0.6276, 0.9094], ["O", 0.4926, 0.521, 0.6598], ["O", 0.9924, 0.9987, 0.9612], ["O", 0.8115, 0.6633, 0.9629], ["Hf", 0.6774, 0.4917, 0.7321], ["O", 0.4836, 0.4979, 0.9638], ["O", 0.3297, 0.1537, 0.9629], ["Be", 0.682, 0.9296, 0.8303], ["O", 0.9773, 0.7937, 0.9079], ["O", 0.5549, 0.1599, 0.8638], ["Hf", 0.4846, 0.1277, 0.6889], ["Hf", 0.2372, 0.1368, 0.8163], ["O", 0.6744, 0.5923, 0.8119], ["O", 0.8051, 0.0127, 0.8531], ["O", 0.7985, 0.4687, 0.8464], ["O", 0.2187, 0.0355, 0.8542], ["O", 0.5017, 0.8465, 0.7178], ["Hf", 0.8435, 0.7824, 0.7928], ["Be", 0.9393, 0.6334, 0.9022], ["O", 0.6717, 0.3121, 0.6589], ["Hf", 0.524, 0.6307, 0.8846], ["Be", 0.0729, 0.2549, 0.7272], ["Be", 0.6676, 0.0117, 0.7231], ["O", 0.4967, 0.9792, 0.9628], ["O", 0.6699, 0.1498, 0.706], ["Be", 0.1718, 0.6603, 0.671], ["O", 0.176, 0.312, 0.658], ["O", 0.137, 0.794, 0.6587], ["Be", 0.8126, 0.9952, 0.6718], ["O", 0.182, 0.8505, 0.9629], ["O", 0.8487, 0.684, 0.6588], ["Hf", 0.6412, 0.4766, 0.9415], ["O", 0.1823, 0.5563, 0.8272], ["O", 0.0101, 0.031, 0.8088], ["O", 0.2894, 0.131, 0.7708], ["O", 0.9279, 0.9088, 0.7544], ["Hf", 0.6284, 0.3671, 0.8743], ["O", 0.9482, 0.2182, 0.809], ["O", 0.8549, 0.1748, 0.9631], ["Hf", 0.3724, 0.7505, 0.8191], ["Be", 0.3438, 0.201, 0.92], ["Hf", 0.492, 0.8323, 0.9339], ["Be", 0.0907, 0.1587, 0.6741], ["Hf", 0.0307, 0.6182, 0.8361], ["O", 0.1677, 0.6521, 0.7057], ["Be", 0.0988, 0.5111, 0.7244], ["O", 0.5471, 0.9466, 0.8329], ["O", 0.6744, 0.8479, 0.6567], ["O", 0.3633, 0.5598, 0.7854], ["Hf", 0.2931, 0.7835, 0.7397], ["Hf", 0.8421, 0.3113, 0.9328], ["O", 0.9971, 0.8617, 0.7045], ["Be", 0.9918, 0.7787, 0.6758], ["O", 0.8009, 0.4681, 0.9091], ["O", 0.3428, 0.179, 0.6599], ["O", 0.4135, 0.8984, 0.8977], ["O", 0.8258, 0.4678, 0.712], ["Be", 0.4034, 0.5133, 0.7543], ["O", 0.9744, 0.4763, 0.962], ["O", 0.3951, 0.5288, 0.7177], ["O", 0.322, 0.6696, 0.6586], ["Be", 0.6569, 0.1747, 0.7726], ["O", 0.0032, 0.3241, 0.9112], ["O", 0.6982, 0.1094, 0.9056], ["Hf", 0.0675, 0.2012, 0.9309]]}, "definitions": "The barrier for holes is the channel's valence edge less the insulator's, and that for electrons is the insulator's conduction edge less the channel's. By our own rule, the glass's valence edge passes over one filled level for every 20 anions, which in oxides usually puts it 0.2 to 0.7 eV under the highest, and with nitrogen can put it further. Its conduction edge passes over up to as many empty levels that are spread over fewer than ten atoms.", "run_times": ["r²SCAN and HSE06 on the channel's crystal (8 atoms): 8 s on 16 vCPUs (Intel Xeon).", "melt, quench and vibrations of the glass with PET-MAD, 6 runs (115 atoms): 3,082 to 3,896 s each on 4 vCPUs (AMD EPYC).", "r²SCAN relaxation of the glass in the DFT code, 6 runs (115 atoms): 161 to 520 s each on 16 vCPUs (AMD EPYC, Intel Xeon).", "levels of the glass in the DFT code, once with HSE06 and twice with dielectric-dependent PBE0, 6 runs (115 atoms): 367 to 739 s each on 16 vCPUs (AMD EPYC, Intel Xeon).", "melt and quench of the insulator on the channel with PET-MAD, 10 runs (290 atoms): 1,060 to 2,230 s each on 16 vCPUs (AMD EPYC, Intel Xeon).", "r²SCAN relaxation of the stack in the DFT code, 10 runs (386 atoms): 201 to 643 s each on 16 vCPUs (AMD EPYC, Intel Xeon)."]}